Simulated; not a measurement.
{"formula": "Mg2Ag", "space_group": "P-62m", "property": "Bader charges", "method": {"name": "r²SCAN, with Bader's analysis of the density", "program": "our DFT code", "known_error": "In our tests on over 100 crystals, our DFT code's and VASP's mean charges of an element differed by 0.01 e in the median, and by about 0.3 e at most, in perchlorates, where our DFT code's match a calculation with all the electrons."}, "notes": ["Sites are numbered by element in the order of the structure's list, and are given only where an element's atoms differ by 0.05 e or more.", "A Bader charge is not an oxidation state: in a salt it's usually smaller, and in an alloy it also counts how the atoms share the space.", "Our own script averages the atoms' charges, and gives any maximum of the density on a bond between two like atoms of a non-metal or metalloid to those atoms.", "Electrons between the atoms, as in an electride, count as an atom's unless the density has a maximum there."], "values": {"mean_charges_e": {"Mg": 1.4, "Ag": -2.81}, "charges_of_unlike_sites_e": {"Ag1": -3.09, "Ag2": -2.66}, "mean_basin_volumes_Å3": {"Mg": 8.0, "Ag": 42.7}}, "structure": {"cell": {"a": 8.029, "c": 3.148}, "sites": [["Mg", "3f", 0.3772, 0, 0], ["Mg", "3g", 0.7125, 0, 0.5], ["Ag", "1a", 0, 0, 0], ["Ag", "2d", "1/3", "2/3", 0.5]], "relaxed_in": "r²SCAN", "starting_structure": "a calculated one from the Alexandria database"}, "ground_state": {"method": "r²SCAN", "program": "our DFT code", "energy_above_hull_meV_per_atom": 19, "magnetic_order": "none"}, "notes_on_the_results": {"notes": ["The remaining notes are on the crystal's structure and ground state.", "The crystal lies 19 meV per atom above another structure of this formula, one from Alexandria in space group Fd-3m."]}, "run_times": {"this_property": ["Our DFT code, r²SCAN single point with Bader charges (9 atoms, 576 k-points): 44 s on 4 vCPUs (Intel Xeon)."]}}